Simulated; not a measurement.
{"material": "amorphous Si₆₉Al₂₀Zr₁₁ oxide", "nominal_atomic_percent": {"Al": 6.9, "O": 65.52, "Si": 23.79, "Zr": 3.79}, "how_its_cells_were_made": "The learned potential PET-MAD-S 1.6 cooled 6 melts of about 100 atoms (starting temperature 4100 to 4500 K) at 89 to 99 K/ps, with its pressure corrected to DFT's, to 45% of their starting temperature, and then to 300 K in a few ps. VASP, in r²SCAN+rVV10 without spin, then relaxed each glass's atoms and volume at 0 K. Springs kept the hot anions from pairing. So fast a quench leaves more disorder than a real glass has, and the composition may really crystallise or unmix.", "cells": 6, "density": {"method": "The volume that VASP's r²SCAN+rVV10 gave after the learned potential's quench.", "known_error": "It was 4% from the measured density (root mean square) in 45 oxide glasses and dense films.", "g_per_cm3": 2.63}, "thermal_conductivity": {"method": "Calculated by the harmonic theory of Allen and Feldman, in r²SCAN+rVV10 without spin, by our plane-wave PAW DFT code. That relaxed each cell's atoms again at its volume, to 0.003 eV/Å, and found its force constants by perturbation theory, at 500 eV and Γ. They were interpolated to 4×4×4 wavevectors, with the long-ranged forces of the Born charges. A mode's diffusivity sums its couplings to the others by the heat flux, and we gave that sum's delta function a Gaussian's standard deviation of 1.4 to 1.5 meV, which is four spacings of the lower half of the modes. The modes have Bose–Einstein statistics, and the structure is frozen at every temperature. Anharmonicity, the long free paths of sound waves, any electrons' heat and a film's interfaces are left out.", "known_error": "It usually reads low, and it failed its check on films. For about 55 bulk oxide glasses at room temperature, it gave a median 0.8 of the measured value, and 0.65 to 1.1 for eight in ten. About a quarter of those were measured as diffusivities, which we multiplied by our own heat capacities. For 19 oxide and nitride films the median was 0.8 too, but that range was 0.5 to 1.6, and it predicted the changes between one laboratory's films no better than assuming none. In–Zn and In–Ga–Zn oxides read 0.45 to 0.75, and no oxide of Hf or Zr could be checked. Other temperatures are nearly unchecked, and the cold values can be much lower still, as Si₃N₄'s was at 100 K.", "numerical_tests": "In tests on three to fourteen oxide cells each, other k-points, a higher cutoff or HSE06 moved the value at 300 K by under 2%. Twice the atoms moved Al₂O₃'s by 2%, and SiO₂'s by −1 ± 8%. VASP's force constants, with our own sum, agreed within 3% in two cells.", "at_300_k_w_per_m_k": 0.855, "its_standard_error_over_the_cells": 0.03, "by_cell_at_300_k_w_per_m_k": {"1": 0.849, "2": 0.772, "3": 0.788, "4": 0.918, "5": 0.91, "6": 0.891}, "thermal_diffusivity_at_300_k_mm2_per_s": 0.473, "by_temperature_w_per_m_k": {"100 K": 0.429, "150 K": 0.594, "200 K": 0.709, "250 K": 0.792, "300 K": 0.855, "400 K": 0.941, "500 K": 0.995, "600 K": 1.03}}, "minimum_thermal_conductivity": {"method": "Cahill and Pohl's formula, for comparison, with the speeds of sound from Voigt's averages of VASP's r²SCAN+rVV10 elastic constants. For those a learned potential proposed how the ions follow a strain.", "known_error": "For about 75 oxides and nitrides, the value at 300 K was a median 1.0 times the measured one, and 0.7 to 1.6 for eight in ten. Such cells' Young's moduli average about a fifth under the measured ones, so the speeds are probably a tenth low.", "longitudinal_and_transverse_speeds_km_per_s": [5.84, 3.46], "at_300_k_w_per_m_k": 1.0, "at_high_temperature_w_per_m_k": 1.2}, "thermodynamics": {"method": "Our harmonic sums over the same r²SCAN+rVV10 modes of our DFT code, at constant volume.", "known_error": "They weren't checked against measurements. They leave out anharmonicity, expansion, the glass transition and the configurational entropy.", "heat_capacity_j_per_g_k": {"100 K": 0.249, "150 K": 0.39, "200 K": 0.508, "250 K": 0.606, "300 K": 0.686, "400 K": 0.807, "500 K": 0.888, "600 K": 0.942}, "vibrational_entropy_at_300_k_j_per_k_and_mole_of_atoms": 14.9, "zero_point_energy_mev_per_atom": 97.9}, "vibrations": {"method": "Our sums over the same harmonic r²SCAN+rVV10 modes and Allen–Feldman diffusivities of our DFT code, with the cells pooled. A participation ratio is 1 where all atoms share a mode's energy equally.", "known_error": "They weren't checked against measurements. In four cells of various glasses, VASP's wavenumbers agreed within about 5 cm⁻¹ (root mean square). So small a cell describes the lowest band poorly, and overstates a localised mode's participation ratio.", "columns": ["per cent of the modes", "their mean diffusivity in mm²/s", "per cent of the conductivity at 300 K", "their mean participation ratio at Γ", "per cent of the infrared intensity at Γ, by the Born charges of every cell"], "by_wavenumber_per_cm": {"0 to 100": [6.1, 0.852, 17.4, 0.4, 0.2], "100 to 200": [12.9, 0.691, 29.0, 0.46, 1.0], "200 to 300": [12.7, 0.536, 20.7, 0.46, 2.1], "300 to 400": [13.3, 0.383, 13.9, 0.46, 5.7], "400 to 500": [11.2, 0.295, 7.8, 0.43, 10.4], "500 to 600": [6.9, 0.266, 3.6, 0.35, 4.9], "600 to 700": [6.0, 0.274, 2.7, 0.31, 5.6], "700 to 800": [7.1, 0.247, 2.2, 0.28, 7.7], "800 to 900": [4.8, 0.127, 0.6, 0.16, 9.2], "900 to 1000": [4.4, 0.111, 0.4, 0.1, 12.6], "1000 to 1100": [7.1, 0.191, 0.8, 0.16, 25.9], "1100 to 1200": [6.0, 0.271, 0.7, 0.17, 12.8], "1200 to 1300": [1.5, 0.207, 0.1, 0.08, 1.9]}}, "dielectric_response": {"method": "Perturbation theory in r²SCAN+rVV10 by our DFT code, on a shifted 2×2×2 mesh, with the ions' part from the harmonic modes at Γ. One soft mode can dominate that part in a cell, so these are medians over every cell.", "known_error": "These weren't themselves checked against measurements. In 356 oxide cells both constants were a median 2% above those of a method in VASP, whose static constant erred by about 25% against measured oxides. That one was 1.6 to 1.8 times too high for five of nine films with much La or Zr, and only 0.4 to 0.6 of the four highest measured constants, those of Nb₂O₅, SrTa₂O₆, LaLuO₃ and a bismuth borate.", "electronic_dielectric_constant": 2.41, "static_dielectric_constant": 5.44, "mean_born_charges_e": {"Al": 2.67, "O": -1.73, "Si": 3.3, "Zr": 4.25}}, "run_times": ["r²SCAN+rVV10 relaxation, perturbation theory with a field and Allen–Feldman sums in our DFT code, 6 runs (96 to 104 atoms): 406 to 509 s each on 16 vCPUs (AMD EPYC)."]}